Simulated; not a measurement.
{"formula": "ZrSiTe", "space_group": "P4/nmm", "property": "surface energy and work function", "of": {"face": "(0 0 1)", "termination": "Te, with Zr at 1.34 Å beneath it as cut"}, "method": {"name": "r²SCAN+rVV10 on a slab", "program": "dft", "known_error": "In our r²SCAN tests, work functions were 0.2 eV too low on average and up to 0.7 (37 faces of 16 crystals), and five elements' mean surface energies within 21% of measurement; compounds' are untested."}, "notes": ["The surface stress is rough: in our test on one face of a metal, it went from 0.8 to 1.9 N/m with the mesh and the thickness.", "Layers, chains or molecules can stay where the learned potential left them, with forces under the limit, so the outer atoms' moves are unsure.", "The cut breaks no bond between nearest neighbours.", "The slab is bare and stoichiometric. A learned potential (PET-OMat) chose its cut and starting positions, from which r²SCAN+rVV10 relaxed it. A reconstruction may have been missed, and no other thickness was tried.", "The values leave out spin–orbit coupling."], "values": {"surface_energy_J_per_m2": 0.24, "cleavage_energy_meV_per_A2": 30.1, "work_function_eV": 4.9, "tensile_surface_stress_averaged_over_directions_N_per_m": 0.4, "outer_atoms_move_out_from_slab_middle_A": {"Te": 0.02}}, "structure": {"origin_choice": 2, "cell": {"a": 3.683, "c": 9.877}, "sites": [["Zr", "2c", 0.25, 0.25, 0.2156], ["Si", "2a", 0.75, 0.25, 0], ["Te", "2c", 0.25, 0.25, 0.6485]], "relaxed_in": "r²SCAN+rVV10", "starting_structure": "a measured one from the Crystallography Open Database", "slab": {"atoms": 12, "thickness_A": 19.8, "surface_cell": {"a": 3.68, "b": 3.68, "gamma": 90.0}}}, "ground_state": {"method": "r²SCAN+rVV10", "program": "dft", "energy_above_hull_meV_per_atom": 0, "magnetic_order": "none"}, "run_times": {"this_property": ["The learned potential PET-OMat, first guess at the structure, which DFT may not use (6 atoms): 9 s on 4 vCPUs (AMD EPYC).", "The learned potential PET-OMat, screening and relaxations of candidate slabs (at most 112 atoms, 12 faces): 2.1 min on 16 vCPUs (AMD EPYC).", "r²SCAN+rVV10 relaxation in a fixed cell (12 atoms, 100 k-points, cell with vacuum, 4 steps): 11 s on 16 vCPUs (Intel Xeon).", "r²SCAN+rVV10 single point (12 atoms, 225 k-points, cell with vacuum): 9 s on 16 vCPUs (Intel Xeon).", "r²SCAN+rVV10 single point (6 atoms, 1,575 k-points): 13 s on 4 vCPUs (AMD EPYC).", "Together these used 40 vCPU-minutes."]}}